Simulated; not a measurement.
{"formula": "Cu2FeInS4", "space_group": "I-42m", "property": "effective masses", "method": {"name": "r²SCAN without spin–orbit coupling or phonons, as the bare bands' conductivity masses, averaged over each edge's carriers at 300 K", "program": "The DFT code and BoltzTraP2 26.3.1", "known_error": "We have no test on magnets, whose masses depend strongly on the functional."}, "notes": ["A carrier's mass is the harmonic mean over directions.", "The distance to the next band is the least at one k-point, among the states within 0.1 eV of the edge.", "The masses are averaged over magnetic domains.", "Spin–orbit coupling on its heavy atoms can change the masses markedly.", "The moments are held in their order, which a real crystal may have lost at 300 K. Another order, even of nearly the same energy, can halve or double a heavy mass.", "The remaining notes are on the crystal's structure and ground state.", "r²SCAN can choose the wrong magnetic order, or give one to a crystal that really has none."], "caution": "Some of these results are doubtful; see the notes after them.", "values": {"electron_mass_mₑ": 2.8, "electron_masses_by_direction_mₑ": {"in the ab plane": 2.2, "along c": 7.0}, "electron_density_of_states_mass_mₑ": 3.8, "effective_density_of_conduction_states_at_300_K_per_cm3": 1.8e+20, "distance_to_the_next_conduction_band_of_its_spin_eV": 0.01, "hole_mass_mₑ": 1.6, "hole_masses_by_direction_mₑ": {"in the ab plane": 2.1, "along c": 1.1}, "hole_density_of_states_mass_mₑ": 2.4, "effective_density_of_valence_states_at_300_K_per_cm3": 9.1e+19, "distance_to_the_next_valence_band_of_its_spin_eV": 0.07}, "structure": {"cell": {"a": 5.418, "c": 10.717}, "sites": [["Cu", "4d", 0, 0.5, 0.25], ["Fe", "2a", 0, 0, 0], ["In", "2b", 0, 0, 0.5], ["S", "8i", 0.234, 0.234, 0.1324]], "relaxed_in": "r²SCAN", "starting_structure": "a calculated one from the Alexandria database"}, "ground_state": {"method": "r²SCAN", "program": "dft", "energy_above_hull_meV_per_atom": 21, "magnetic_order": "antiferromagnetic"}, "notes_on_the_results": {"notes": ["The gap of these bands, 0.37 eV, is well under HSE06's, 1.39, but HSE06 can overstate the gaps of such compounds, so either may be the nearer.", "The real crystal may be a metal, without these band edges.", "The magnetic cell is twice as large as the crystal's primitive cell. That folds the bands, so the next band can be the same one, brought from another wavevector.", "The remaining notes are on the crystal's structure and ground state.", "A non-collinear magnetic order, of which none was calculated, is likely to be lower.", "Without a U, the gap in r²SCAN of a compound with moments on an open d shell can be several times too narrow."]}, "run_times": {"this_property": ["r²SCAN single point with band energies, 6 runs (16 atoms, 300 k-points, spin-polarised): from 37 s (bands at 1 k-point) to 3.5 min (bands at 274 k-points) on 16 vCPUs (AMD EPYC), summing to 13 min.", "BoltzTraP2, band interpolation and Boltzmann transport (16 atoms, 14 bands, 565 irreducible k-points): 12 s on 4 vCPUs (AMD EPYC).", "Together these used 3.4 vCPU-hours."]}}